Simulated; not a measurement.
{"formula": "Ca2Mg2CuP3", "space_group": "P6_3/mmc", "property": "spin–orbit splittings at the band edges", "method": {"name": "r²SCAN with spin–orbit coupling", "program": "dft", "known_error": "In our tests on 11 semiconductors with no atom heavier than tellurium, r²SCAN's split-off energies were typically 5% under the measured ones (in Carrier and Wei, arXiv:cond-mat/0403409), while its gaps are usually too narrow, and its spin splittings have had only one test against measurement (Sakano et al., arXiv:1205.3005)."}, "notes": ["The bands, and so the gap, were made self-consistent with spin–orbit coupling, with no atom moved.", "The crystal has an inversion, which with time reversal keeps every level twofold, so no band's spins are split."], "values": {"r²SCAN_gap_without_the_coupling_eV": 0.75, "r²SCAN_gap_with_the_coupling_eV": 0.73, "valence_top_at": "Γ", "conduction_bottom_at": "M", "valence_spin_splitting_meV": 0, "valence_spin_splitting_coefficient_α_eV_Å": 0, "conduction_spin_splitting_meV": 0, "conduction_spin_splitting_coefficient_α_eV_Å": 0}, "structure": {"cell": {"a": 4.142, "c": 21.77}, "sites": [["Ca", "4e", 0, 0, 0.1615], ["Mg", "4f", "1/3", "2/3", 0.543], ["Cu", "2c", "1/3", "2/3", 0.25], ["P", "2d", "1/3", "2/3", 0.75], ["P", "4f", "1/3", "2/3", 0.0796]], "relaxed_in": "r²SCAN", "starting_structure": "a calculated one, made by putting other elements into a structure from the Materials Project or the Crystallography Open Database and relaxing it with the learned potential PET-OMat"}, "ground_state": {"method": "r²SCAN", "program": "dft", "energy_above_hull_meV_per_atom": 15, "magnetic_order": "none"}, "notes_on_the_results": {"notes": ["Without the coupling, neither edge is a threefold level that lies clear of the other bands, so no split-off energy is given.", "The remaining notes are on the crystal's structure and ground state.", "At its size, the gap in r²SCAN is typically 20 to 40% too narrow, by our tests, and can be under half the real one."]}, "run_times": {"this_property": ["r²SCAN+SOC single point with band energies (16 atoms, 98 k-points, with a search for the band edges over many further k-points): 20 s on 16 vCPUs (AMD EPYC)."]}}